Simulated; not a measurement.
{"formula": "K4Nb6O17", "space_group": "Pna2_1", "property": "a calculation that gave no result", "of": "relaxed structure and ground state", "method": {"name": "SCAN", "program": "VASP 6.6.1", "in_general": "The crystal is relaxed with density functional theory in VASP, a plane-wave PAW code, using SCAN, a meta-GGA functional, with spin. DFT starts from a learned potential's guess (PET-MAD or PET-OMat) where that lies near the starting structure, and from the starting structure too where the guess goes far. A few collinear magnetic orders are tried wherever a moment survives, and the relaxation keeps the starting symmetry unless such an order lowers it. All this is at 0 K, for perfectly ordered crystals, without zero-point energy, spin–orbit coupling, a Hubbard U or long-range dispersion forces. VASP gives the energies, forces and stresses, and our own optimiser moves the atoms and the cell, with the stress corrected for the finite cutoff."}, "notes": ["Its times may leave out other runs that it had begun."], "structure": {"relaxed_in": null, "starting_structure": "a measured one from the Crystallography Open Database", "before_relaxation": {"space_group": "Pna2_1", "cell": {"a": 33.21, "b": 6.46, "c": 7.83}, "sites": [["K", "4a", 0.0214, 0.2052, 0], ["K", "4a", 0.0819, 0.6661, 0.0043], ["K", "4a", 0.2177, 0.3547, 0.0033], ["K", "4a", 0.2209, 0.3489, 0.5058], ["Nb", "4a", 0.0499, 0.3198, 0.4928], ["Nb", "4a", 0.0954, 0.8631, 0.4925], ["Nb", "4a", 0.1252, 0.2442, 0.7553], ["Nb", "4a", 0.1272, 0.2325, 0.2395], ["Nb", "4a", 0.1741, 0.7941, 0.2464], ["Nb", "4a", 0.1741, 0.7983, 0.7542], ["O", "4a", 0.004, 0.6252, 0.9784], ["O", "4a", 0.0426, 0.017, 0.5188], ["O", "4a", 0.0683, 0.29, 0.24], ["O", "4a", 0.068, 0.3289, 0.7314], ["O", "4a", 0.0737, 0.6126, 0.4762], ["O", "4a", 0.1026, 0.9271, 0.2657], ["O", "4a", 0.1099, 0.9082, 0.7353], ["O", "4a", 0.1169, 0.2186, 0.9975], ["O", "4a", 0.1209, 0.1888, 0.4943], ["O", "4a", 0.1445, 0.5024, 0.7411], ["O", "4a", 0.1536, 0.4838, 0.2353], ["O", "4a", 0.1561, 0.777, 0.5152], ["O", "4a", 0.1676, 0.7673, 0.0042], ["O", "4a", 0.1783, 0.0952, 0.7489], ["O", "4a", 0.1902, 0.0843, 0.2451], ["O", "4a", 0.2219, 0.7217, 0.7111], ["O", "4a", 0.2279, 0.7214, 0.268]]}}, "notes_on_the_results": {"notes": ["It was stopped before it finished."]}, "run_times": {"this_calculation": ["The learned potential PET-MAD, first guess at the structure, which DFT may not use (108 atoms): 39 s on 4 vCPUs (AMD EPYC).", "VASP, SCAN single point, unfinished, 2 runs (108 atoms, 9 k-points, spin-polarised, light settings): 6.0 h each on 16 vCPUs.", "Together these used 192 vCPU-hours."]}}